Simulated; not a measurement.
{"series": "F at the O vacancy of amorphous In₂O₃ in a stack of amorphous HfO₂ on amorphous In₂O₃, by its depth at interface 1, amorphous In₂O₃ under amorphous HfO₂", "what_changes": "its depth, and with it the local bonds and strain, which differ from site to site", "about": "These values are gathered from the members' own records, and the series may have further members that aren't given here. A pair of members is compared in the methods that have both. The methods disagree on it if two put it in opposite orders, each by more than any stated margin, and it's otherwise too close to tell if one is within that margin. Signs are counted likewise. A percentage is null where the mean size is within the margin. Agreement between methods doesn't show that they're right.", "quantities": [{"quantity": "the binding energy against the free atoms or radicals, in eV, with the Fermi level at mid-gap in amorphous In₂O₃", "methods_and_checks": ["Plane-wave PAW DFT, with waves that fade out about a cutoff of 510 eV and end at 561, the one k-point (¼, ¼, ¼) and 0.01 eV of Gaussian smearing. The meta-GGA r²SCAN and the screened hybrid HSE06 each relaxed all the atoms, at a fixed lattice. The learned potential PET-MAD proposed the forms. Each defect is in its lowest held charge, and a group such as OH is whole unless a note says otherwise. A layer's band edges are calculated apart, in the same functional on a k-mesh, and lined up by the potential at its inner atoms. They are the bulk material's, and lack a thin layer's confinement, though a monolayer's are those of the lone sheet. A crystal's have r²SCAN's shift from spin–orbit coupling, which nothing else has, and a glass's lie in the tails of its bands. Against 10 measured activation energies of H₂'s reaction with dangling bonds and of the H's loss, with zero-point terms, HSE06 was 0.35 eV off on average (16% of their size). That missed our marks, but beat predicting no change between like cases. The others' mean misses were: HISS 0.36 eV (17%), r²SCAN 0.39 eV (18%). At the Si and Ge of a channel, its barriers counted from H₂ in the gas were on average 0.33 eV too low (21%), and its energies to free an H atom 0.48 eV too high (18%). Some of the measured barriers count from H₂ dissolved in the oxide, which could move that first error by 0.1 eV (6%) either way. Those are all in Si, SiGe, SiC or SiO₂, and no other material's, passivant's or step's energy was checked. r²SCAN's anharmonic X–H stretches were on average 2.6% from 12 measured ones, some of them on free surfaces. That failed our check, as it did no better between like cases than predicting no change. Against 10 measured levels of dangling bonds at Si and SiC under SiO₂, HSE06 was 0.58 eV off on average (28% of the gap). That failed our check, as it did no better between like cases than predicting no change. On Si its +1/0 levels were on average 0.31 eV too low (28%), and its 0/−1 levels 0.13 eV too high (12%). On SiC those of a C adatom over a second-layer C, which may not be the measured centre, were 2.01 eV too high (62%). Against 46 measured levels of main-group defects in bulk crystals, placed in the middle of such stacks' channels, HSE06 gave a value for 43, and was 0.13 eV off on average (7% of the gap). That missed our marks, but beat predicting no change between like cases. Against 24 measured levels of transition metals placed likewise, HSE06 was 0.18 eV off on average (13% of the gap). That passed our check. Against 9 measured levels in insulators, which are less surely assigned, HSE06 gave a value for 7, and was 0.54 eV off on average (8% of the insulator's calculated gap), mostly too low. That missed our marks, but beat predicting no change between like cases. Against 36 measured valence offsets at insulators, HSE06 was 0.73 eV off on average (36% of their size), mostly too low. That missed our marks, but beat predicting no change between like cases. HSE06's isotropic hyperfine couplings were a median of 22% from 9 measured ones. That missed our marks, but beat predicting no change between like cases."], "members": [{"member": "at a depth of 0.6 Å (O237, which was bonded to two In and one Hf)", "note": "At mid-gap HSE06 has the charge +2 when bare, and +1 with the passivant. "}, {"member": "at a depth of 1.3 Å (O91, which was bonded to three In and one Hf)", "note": "At mid-gap HSE06 has the charge +2 when bare, and +1 with the passivant. Bare: In r²SCAN charge +2 lies 0.88 eV lower, by its relaxation alone, once the defect has moved to a site nearby, which isn't counted here.", "HSE06": 3.3, "HISS": 3.46, "r²SCAN": 3.98}, {"member": "at a depth of 2.4 Å (O130, which was bonded to four In)", "note": "At mid-gap HSE06 has the charge +2 when bare, and +1 with the passivant.", "HSE06": 3.41, "HISS": 3.48, "r²SCAN": 4.14}, {"member": "at a depth of 6.5 Å (O86, which was bonded to four In)", "note": "At mid-gap HSE06 has the charge +2 when bare, and +1 with the passivant.", "HSE06": 4.16, "HISS": 4.23, "r²SCAN": 4.84}]}, {"quantity": "the energy that passivation takes up, in eV, with atoms exchanged with their elements and the Fermi level at mid-gap in amorphous In₂O₃", "methods_and_checks": ["Plane-wave PAW DFT, with waves that fade out about a cutoff of 510 eV and end at 561, the one k-point (¼, ¼, ¼) and 0.01 eV of Gaussian smearing. The meta-GGA r²SCAN and the screened hybrid HSE06 each relaxed all the atoms, at a fixed lattice. The learned potential PET-MAD proposed the forms. Each defect is in its lowest held charge, and a group such as OH is whole unless a note says otherwise. A layer's band edges are calculated apart, in the same functional on a k-mesh, and lined up by the potential at its inner atoms. They are the bulk material's, and lack a thin layer's confinement, though a monolayer's are those of the lone sheet. A crystal's have r²SCAN's shift from spin–orbit coupling, which nothing else has, and a glass's lie in the tails of its bands. Against 10 measured activation energies of H₂'s reaction with dangling bonds and of the H's loss, with zero-point terms, HSE06 was 0.35 eV off on average (16% of their size). That missed our marks, but beat predicting no change between like cases. The others' mean misses were: HISS 0.36 eV (17%), r²SCAN 0.39 eV (18%). At the Si and Ge of a channel, its barriers counted from H₂ in the gas were on average 0.33 eV too low (21%), and its energies to free an H atom 0.48 eV too high (18%). Some of the measured barriers count from H₂ dissolved in the oxide, which could move that first error by 0.1 eV (6%) either way. Those are all in Si, SiGe, SiC or SiO₂, and no other material's, passivant's or step's energy was checked. r²SCAN's anharmonic X–H stretches were on average 2.6% from 12 measured ones, some of them on free surfaces. That failed our check, as it did no better between like cases than predicting no change. Against 10 measured levels of dangling bonds at Si and SiC under SiO₂, HSE06 was 0.58 eV off on average (28% of the gap). That failed our check, as it did no better between like cases than predicting no change. On Si its +1/0 levels were on average 0.31 eV too low (28%), and its 0/−1 levels 0.13 eV too high (12%). On SiC those of a C adatom over a second-layer C, which may not be the measured centre, were 2.01 eV too high (62%). Against 46 measured levels of main-group defects in bulk crystals, placed in the middle of such stacks' channels, HSE06 gave a value for 43, and was 0.13 eV off on average (7% of the gap). That missed our marks, but beat predicting no change between like cases. Against 24 measured levels of transition metals placed likewise, HSE06 was 0.18 eV off on average (13% of the gap). That passed our check. Against 9 measured levels in insulators, which are less surely assigned, HSE06 gave a value for 7, and was 0.54 eV off on average (8% of the insulator's calculated gap), mostly too low. That missed our marks, but beat predicting no change between like cases. Against 36 measured valence offsets at insulators, HSE06 was 0.73 eV off on average (36% of their size), mostly too low. That missed our marks, but beat predicting no change between like cases. HSE06's isotropic hyperfine couplings were a median of 22% from 9 measured ones. That missed our marks, but beat predicting no change between like cases."], "members": [{"member": "at a depth of 0.6 Å (O237, which was bonded to two In and one Hf)", "note": "At mid-gap HSE06 has the charge +2 when bare, and +1 with the passivant. "}, {"member": "at a depth of 1.3 Å (O91, which was bonded to three In and one Hf)", "note": "At mid-gap HSE06 has the charge +2 when bare, and +1 with the passivant. Bare: In r²SCAN charge +2 lies 0.88 eV lower, by its relaxation alone, once the defect has moved to a site nearby, which isn't counted here.", "HSE06": -2.52, "HISS": -2.82, "r²SCAN": -3.12}, {"member": "at a depth of 2.4 Å (O130, which was bonded to four In)", "note": "At mid-gap HSE06 has the charge +2 when bare, and +1 with the passivant.", "HSE06": -2.64, "HISS": -2.83, "r²SCAN": -3.28}, {"member": "at a depth of 6.5 Å (O86, which was bonded to four In)", "note": "At mid-gap HSE06 has the charge +2 when bare, and +1 with the passivant.", "HSE06": -3.38, "HISS": -3.58, "r²SCAN": -3.98}]}]}